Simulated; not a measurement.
{"formula": "CaLaRh2N2", "space_group": "P-4m2", "property": "surface energy and work function", "of": {"face": "(0 0 1)", "termination": "half a plane of Ca, with RhN at 1.74 Å beneath it as cut"}, "method": {"name": "r²SCAN on a slab", "program": "dft", "known_error": "In our r²SCAN tests, work functions were 0.2 eV too low on average and up to 0.7 (37 faces of 16 crystals), and five elements' mean surface energies within 21% of measurement; compounds' are untested."}, "notes": ["The surface stress is rough: in our test on one face of a metal, it went from 0.8 to 1.9 N/m with the mesh and the thickness.", "The cut leaves half of one plane on each side, and a face that ends in a whole plane can have very different values.", "The cut breaks 28.0 Ca–Rh (3.19 Å), 14.0 Ca–N (2.57 Å) and 7.0 Ca–La (3.60 Å) bonds per nm², for the two new faces together.", "The slab is bare and stoichiometric. A learned potential (PET-OMat) chose its cut and starting positions, from which r²SCAN relaxed it. A reconstruction may have been missed, and no other thickness was tried."], "values": {"surface_energy_J_per_m2": 1.23, "work_function_eV": 1.47, "tensile_surface_stress_averaged_over_directions_N_per_m": 0.0, "outer_atoms_move_out_from_slab_middle_A": {"Ca": -0.29}}, "structure": {"cell": {"a": 3.778, "c": 7.202}, "sites": [["Ca", "1a", 0, 0, 0], ["La", "1d", 0, 0, 0.5], ["Rh", "2f", 0.5, 0.5, 0.2413], ["N", "2g", 0, 0.5, 0.2411]], "relaxed_in": "r²SCAN", "starting_structure": "a calculated one from the Open Quantum Materials Database", "slab": {"atoms": 24, "thickness_A": 14.4, "surface_cell": {"a": 5.34, "b": 5.34, "gamma": 90.0}}}, "ground_state": {"method": "r²SCAN", "program": "dft", "energy_above_hull_meV_per_atom": 0, "magnetic_order": "none"}, "run_times": {"this_property": ["The learned potential PET-OMat, first guess at the structure, which DFT may not use (6 atoms): 12 s on 4 vCPUs (AMD EPYC).", "The learned potential PET-OMat, screening and relaxations of candidate slabs, 3 runs (at most 112 atoms): from 68 s (1 face) to 3.4 min (12 faces) on 16 vCPUs (Intel Xeon), summing to 5.7 min.", "r²SCAN relaxation in a fixed cell, 5 runs (cell with vacuum): from 24 s (24 atoms, 49 k-points, 4 steps) to 2.6 min (48 atoms, 30 k-points, 7 steps) on 16 vCPUs (Intel Xeon), summing to 8.2 min.", "r²SCAN single point, 7 runs: from 22 s (12 atoms, 1,089 k-points) to 81 s (30 atoms, 105 k-points, cell with vacuum) on 16 vCPUs, summing to 5.9 min.", "r²SCAN single point, 2 runs (6 atoms): 88 s (2,160 k-points) and 2.0 min (2,100 k-points) on 4 vCPUs (Intel Xeon).", "Together these used 5.5 vCPU-hours.", "These runs were for 5 cuts of its faces together."]}}